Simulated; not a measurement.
{"formula": "BiSbAs", "space_group": "Cm", "property": "band gap", "method": {"name": "HSE06, without phonons or spin–orbit coupling, but for the values that name the coupling", "program": "dft", "known_error": "In our tests HSE06 closed several narrow gaps, of up to 0.3 eV, and an optical one of 0.75 eV. A zero can also be false where the real crystal has a lower symmetry."}, "values": {"band_gap_eV": 0.0, "band_gap_with_spin_orbit_eV": 0.0}, "structure": {"cell": {"a": 18.7, "b": 4.23, "c": 4.466, "beta": 99.22}, "sites": [["Bi", "2a", 0, 0, 0], ["Bi", "2a", 0.3406, 0, 0.3253], ["Sb", "2a", 0.1611, 0, 0.0759], ["Sb", "2a", 0.6755, 0, 0.6466], ["As", "2a", 0.4931, 0, 0.4132], ["As", "2a", 0.8226, 0, 0.7277]], "relaxed_in": "r²SCAN+rVV10", "starting_structure": "a calculated one from the Alexandria database"}, "ground_state": {"method": "r²SCAN+rVV10", "program": "dft", "energy_above_hull_meV_per_atom": 15, "band_gap_eV": 0.0, "band_gap_with_spin_orbit_eV": 0.0, "magnetic_order": "none"}, "notes_on_the_results": {"notes": ["The valence and conduction bands overlap, by at least 0.21 eV.", "When HSE06 is made self-consistent with spin–orbit coupling, any gap is still under 0.05 eV."]}, "run_times": {"this_property": ["HSE06 single point with band energies (6 atoms, 100 k-points, bands at 10 k-points): 30 s on 16 vCPUs (AMD EPYC).", "HSE06+SOC single point with band energies (6 atoms, 100 k-points, bands at 3 k-points): 3.9 min on 16 vCPUs (AMD EPYC).", "Together these used 71 vCPU-minutes."]}}